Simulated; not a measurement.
{"formula": "MgMn2Si4O12", "space_group": "C2", "property": "piezoelectric response", "method": {"name": "r²SCAN+U (U = 1.7 eV on Mn), from the Berry phases and stresses of strained cells, the Born charges and the vibrations at Γ, at 0 K, with those charges from Berry phases, and with the electronic permittivity in HSE06, in its magnetic order", "program": "dft", "known_error": "In our tests of r²SCAN on three crystals like wurtzite, d₃₃ was 2 to 20% from the measured one, and a soft crystal's coefficients, or those whose electrons' and atoms' parts largely cancel, can be much further off; none of those tests was on a magnet."}, "notes": ["Perturbation theory here doesn't take r²SCAN with spin, so the electronic permittivity, on which k² and g rest in part, is HSE06's. In our tests HSE06's electronic permittivity was 5% below the measured one in MnO, and 7 to 25% below PBEsol+U's in four oxides.", "The coefficients are the independent ones of one domain, in Voigt's notation, with x along a and y in the plane of a and b. e is for a held strain, and d for a free crystal. Both change sign in the inverted crystal.", "The remaining notes are on the crystal's structure and ground state.", "In our tests on oxides, the gap in r²SCAN with a U missed measured ones by 0.5 eV on average, and was about as often too wide as too narrow.", "r²SCAN+U can choose the wrong magnetic order, or give one to a crystal that really has none."], "caution": "The crystal's structure or ground state is in some doubt; see the notes after the results.", "values": {"largest_longitudinal_e_C_per_m2": 0.45, "largest_longitudinal_d_pC_per_N": 2.2, "largest_shear_d_pC_per_N": 3.9, "size_of_hydrostatic_d_pC_per_N": 2.1, "largest_longitudinal_g_mV_m_per_N": 32.2, "largest_thickness_coupling_k2_percent": 1.3, "largest_shear_thickness_coupling_k2_percent": 1.0, "largest_clamped_film_e31f_C_per_m2": 0.34, "largest_harvesting_figure_GPa": 1.7, "e_C_per_m2": {"e14": -0.05, "e16": 0.17, "e21": 0.32, "e22": 0.4, "e23": 0.04, "e25": -0.12, "e34": -0.04, "e36": -0.24}, "d_pC_per_N": {"d14": -0.4, "d16": 2.2, "d21": 1.0, "d22": 1.7, "d23": -0.7, "d25": -2.1, "d34": -1.0, "d36": -3.3}, "elastic_constants_GPa": {"C11": 234, "C12": 97.8, "C13": 82.8, "C22": 213, "C23": 81.5, "C33": 275, "C44": 71.1, "C55": 70.5, "C66": 77.0, "C15": 13.1, "C25": 4.8, "C35": -3.2, "C46": -11.0}}, "structure": {"cell": {"a": 9.511, "b": 8.487, "c": 5.39, "beta": 108.12}, "sites": [["Mg", "2a", 0, -0.0006, 0], ["Mn", "2a", 0, 0.3727, 0], ["Mn", "2b", 0, 0.1908, 0.5], ["Si", "4c", 0.1986, 0.6876, 0.9718], ["Si", "4c", 0.2007, 0.8644, 0.4788], ["O", "4c", 0.1197, 0.1887, 0.9275], ["O", "4c", 0.1215, 0.0347, 0.4082], ["O", "4c", 0.1213, 0.3521, 0.4207], ["O", "4c", 0.1379, 0.7788, 0.6935], ["O", "4c", 0.1392, 0.7923, 0.1771], ["O", "4c", 0.1436, 0.5108, 0.9632]], "relaxed_in": "r²SCAN+U (U = 1.7 eV on Mn)", "starting_structure": "a calculated one from the Materials Project"}, "ground_state": {"method": "r²SCAN+U", "program": "dft", "energy_above_hull_meV_per_atom": 59, "magnetic_order": "ferrimagnetic"}, "notes_on_the_results": {"notes": ["The longitudinal e is largest in size along (x, y, z) = (−0.55, 0.79, 0.26), at +0.45 C/m². Of that, +0.01 comes from the electrons with the atoms held, and +0.44 from the atoms' shifts.", "A plate's most nearly longitudinal thickness vibration has a coupling k² of up to 1.3%, with the plate's normal along (x, y, z) = (−0.51, 0.83, 0.23). Along it, the static permittivity with the cell held is 7.6, and the stiffness against stretching is 234 GPa. A shear thickness vibration's k² is up to 1.0%, with the normal along (x, y, z) = (−0.90, 0.00, 0.43). Its motion is along (x, y, z) = (0.00, 1.00, 0.00), with an e of 0.25 C/m² in size and a stiffness at zero field of 84.5 GPa. The static permittivity along that normal is 7.8.", "In a film that its substrate holds in the plane, the transverse coefficient e₃₁,f, which is the charge on its faces for a stretch in the plane, is up to 0.34 C/m² in size, with the film's normal along (x, y, z) = (0.13, 0.40, 0.91). With that normal, e₃₁,f is +0.34 C/m² for a stretch along (x, y, z) = (0.70, −0.69, 0.21), against +0.03 for one across that. Of the +0.34, +0.03 comes from the electrons with the atoms held, and +0.31 from the atoms' shifts. The harvesting figure e₃₁,f²/ε is up to 1.7 GPa, with the normal along (x, y, z) = (0.14, 0.41, 0.90), where the film's relative permittivity is 8.1.", "In size, the largest longitudinal d is 2.2 pC/N, along (x, y, z) = (−0.62, 0.74, 0.28). The largest voltage coefficient g of a plate with electrodes on its faces, which is d over the free crystal's permittivity, both along its normal, is 32.2 mV m/N, along (x, y, z) = (−0.62, 0.74, 0.27). The largest shear coefficient of any cut is 3.9 pC/N in size, with the field along (x, y, z) = (−0.35, 0.00, 0.94), and the shear in the plane normal to the field. The hydrostatic coefficient, which is the polarisation that an equal pressure on all sides gives, is 2.1 pC/N in size. For a field along the polar axis, in whichever sense gives the larger result, the least of the three principal strain coefficients is −1.2 pC/N.", "For comparison, the crystal was relaxed again and calculated wholly in PBEsol, with a U of 3.9 eV on Mn. Its volume there is 0.4% larger. Its gap on the k-mesh is then 1.29 eV. That gives a largest longitudinal e of 0.44 C/m² and d of 2.3 pC/N. That relaxation, and any run in PBEsol with phonons or Berry phases, count in this record's times, but not in its values.", "The remaining notes are on the crystal's structure and ground state.", "Learned potentials relaxed some other structures of this formula and put them higher, and DFT didn't calculate them, so one may still be lower.", "In rougher runs, whose k-points may differ, another magnetic order lies only 2.3 meV per Mn above the one that is given, and has a gap in r²SCAN+U that is about 0.5 eV wider."]}, "run_times": {"this_property": ["r²SCAN+U finite-difference Γ-point phonons with their ground state (19 atoms, 75 k-points, spin-polarised): 13 min on 16 vCPUs (Intel Xeon).", "r²SCAN+U single point with Berry-phase polarisation, 67 runs (19 atoms, spin-polarised): from 9 s (150 k-points) to 2.9 min (6×6×6 k-mesh) on 16 vCPUs, summing to 41 min.", "HSE06 single point (19 atoms, 30 k-points, spin-polarised): 4.0 min on 16 vCPUs (Intel Xeon).", "HSE06 DFPT permittivity and Born charges with their ground state (19 atoms, 30 k-points, further k-points of its own for the field's response, spin-polarised): 5.6 min on 32 vCPUs (Intel Xeon).", "PBEsol+U single point, 4 runs (19 atoms, spin-polarised): from 16 s (30 k-points, light settings) to 47 s (48 k-points) on 4 vCPUs (Intel Xeon), summing to 1.9 min.", "PBEsol+U single point (19 atoms, 196 k-points, spin-polarised): 25 s on 16 vCPUs (Intel Xeon).", "PBEsol+U search for the lowest filling of the orbitals, 2 runs (19 atoms, 12 k-points, spin-polarised, light settings): 11 to 19 s each on 4 vCPUs (Intel Xeon).", "PBEsol+U relaxation (19 atoms, 48 k-points, spin-polarised, 6 steps): 14 s on 16 vCPUs (Intel Xeon).", "PBEsol+U single point with band energies, 3 runs (19 atoms, 196 k-points, spin-polarised): from 16 s (bands at 107 k-points) to 31 s (bands at 17 k-points) on 16 vCPUs, summing to 69 s.", "PBEsol+U DFPT Γ-point phonons, permittivity and Born charges with their ground state (19 atoms, 75 k-points, further k-points of its own for the field's response, spin-polarised): 3.6 min on 16 vCPUs (Intel Xeon).", "PBEsol+U single point with Berry-phase polarisation, 9 runs (19 atoms, 6×6×6 k-mesh, spin-polarised): 10 to 65 s each on 16 vCPUs, summing to 4.3 min.", "Together these used 21 vCPU-hours."]}}